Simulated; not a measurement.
{"property": "binding energies and charge levels of a defect pair", "host": "4H-SiC", "formula": "SiC", "space_group": "P6_3mc", "defect": "F on a site of C next to Ga on a site of Si", "symbol": "F_C–Ga_Si", "method": "The defects' values and the gaps are calculated by DFT, and not measured. The main ones are the hybrid HSE06's, with r²SCAN's beside them where those were obtained. The program is the DFT code, a plane-wave PAW code, at 420 eV, with one mean-value k-point in each supercell. In every functional the cell is held at r²SCAN's lattice, and the host's sites and the distances between them are r²SCAN's. At each charge r²SCAN relaxed many starts in the small cell (sites, bonds made or broken, spins and random moves), and the best of those in the main cell. HSE06 then relaxed the best few at the charges that might be stable, with further starts where a carrier might settle on one atom. In the main cell the lowest states' energies add r²SCAN's change from that k-point to a 2×2×2 mesh. Charged cells have Kumagai and Oba's correction (Phys. Rev. B 89, 195205), by our own code, with the static permittivity. Band edges are the perfect crystal's in the same functional, a hybrid's from a coarse mesh plus r²SCAN's change to a fine one, and they aren't shifted to the measured gap. As a check of the size, r²SCAN's lowest structures were relaxed again in the large cell. There is no spin–orbit coupling, dispersion term or vibrational energy. Each run's spin is collinear and fixed. Open shells with no net spin were tried only on dangling bonds in a covalent crystal, or where some moments had turned over by themselves. Holes on separate anions were mostly tried only with parallel spins, so their net spin is undecided.", "known_error": "Against 60 measured levels of pairs, most of them in Si and none a deep one in an oxide, this method's HSE06 missed by 0.09 eV on average and by at most 0.42, so close levels or spins may be in the wrong order, and 14 of the 60 came out metastable or at or beyond a band's edge. Against 18 measured binding energies HSE06 missed by 0.21 eV on average and by at most 0.74, nearly always binding too strongly. Other functionals' values weren't checked against measurements. Levels in wide-gap oxides and nitrides are probably less sure, since they move with the share of exact exchange. The large cell moved about 95% of r²SCAN's levels and bindings by 0.09 eV or less, though it tends to move a layered host's further. Searching 61 defects again, with three times the random moves, found a lower state in HSE06 for 5 of them, by 0.2 to 0.5 eV, and at 7 of 183 stable charges.", "definitions": "The two parts are nearest neighbours of their kinds of site, and an interstitial lies beside its partner or on an atom beside it. A binding energy is the separate parts' energy less the pair's, so it's positive where they attract. At a fixed charge the parts share it in the cheapest way that their counted states allow, which may leave a hole (h⁺) or an electron (e⁻) to the crystal. At a given Fermi level each has its own stable charge, and electrons come and go at that level. A neutral defect is the lowest of its neutral state and its charged ones with their carriers given to the crystal, at the band's edge or self-trapped. Each charge has the lowest sites, shape and spin that were found for it, so a level may join states on unlike sites. Levels are thermodynamic. Stable charges, structures and unlabelled values are HSE06's. A level at or just beyond an edge is of a localised state, and may lie inside the real gap, above all where HSE06's is too narrow. Another functional's values are for the same charges, from its own valence band, and may lie outside its own gap. They're left out where no such state was obtained in it, or its lowest isn't counted. A state isn't counted if a carrier has over 30% of its weight spread on the far half of the atoms, so shallow, hydrogen-like levels are missing, and such a donor or acceptor shows as charged across the gap. Nor is one in which the host breaks down at an extreme charge, by joining its anions with more holes than the parts bring or by further atoms leaving their sites, though most that have a milder charge's shape do count, as do most pairs with v_O at +2. Such states weren't searched in full. A state's energy is its cell's less the perfect cell's, with its electrons exchanged at the valence band's top and no reservoir for its atoms. Its nearest atoms are in Å from its middle. An atom's moment is the spin in its share of the cell, which can be a neighbour's dangling bond's. A small v is a vacancy.", "notes_with_values_in_HSE06_unless_they_name_another_method": [], "band_gap_eV": {"HSE06": 3.14, "r2SCAN": 2.6}, "binding_energies": {"at_fixed_charge": [{"reaction": "F_C(+3) + Ga_Si(-1) → F_C–Ga_Si(+2)", "binding_eV": {"HSE06": 2.32, "r2SCAN": 2.27, "r2SCAN_in_the_large_cell": 2.25}}, {"reaction": "F_C(+1) + Ga_Si(-1) → F_C–Ga_Si(0)", "binding_eV": {"HSE06": 1.34, "r2SCAN": 1.33, "r2SCAN_in_the_large_cell": 1.31}}], "by_fermi_level_in_HSE06": [{"fermi_level": "the valence band's top", "reaction": "F_C(+3) + Ga_Si(0) + e⁻ → F_C–Ga_Si(+2)", "binding_eV": {"HSE06": 2.09}}, {"fermi_level": "mid-gap", "reaction": "F_C(+1) + Ga_Si(-1) → F_C–Ga_Si(+2) + 2 e⁻", "binding_eV": {"HSE06": 1.4}}, {"fermi_level": "the conduction band's bottom", "reaction": "F_C(-1) + Ga_Si(-1) → F_C–Ga_Si(0) + 2 e⁻", "binding_eV": {"HSE06": 0.94}}], "between_neutral_defects_in_HSE06": {"binding_eV": {"HSE06": 3.98}, "with_their_carriers_in_the_crystal": []}, "further_apart_in_r2SCAN": {"charge": 2, "about": "Some pairings beyond nearest neighbours, on the nearest pair's kinds of site, each relaxed once at its spin, with no search. A negative energy means that it's bound more strongly.", "pairings": [{"sites_apart_Å": 3.61, "energy_above_the_nearest_pair_eV": {"r2SCAN": 1.12}}]}}, "stable_charges_in_HSE06": [2, 0], "charge_transition_levels": [{"transition": "(+2/0)", "above_valence_band_eV": {"HSE06": 1.6, "r2SCAN": 1.19, "r2SCAN_in_the_large_cell": 1.18}, "below_conduction_band_in_HSE06_eV": 1.54}], "levels_of_metastable_charges_between": [{"transition": "(+2/+1)", "above_valence_band_eV": {"HSE06": 1.64, "r2SCAN": 1.2, "r2SCAN_in_the_large_cell": 1.18}, "below_conduction_band_in_HSE06_eV": 1.5}, {"transition": "(+1/0)", "above_valence_band_eV": {"HSE06": 1.55, "r2SCAN": 1.18, "r2SCAN_in_the_large_cell": 1.18}, "below_conduction_band_in_HSE06_eV": 1.59}], "parts_alone": {"F_C": {"stable_charges_in_HSE06": [3, 1, 0, -1], "charge_transition_levels": [{"transition": "(+3/+1)", "above_valence_band_eV": {"HSE06": 1.11, "r2SCAN": 0.71, "r2SCAN_in_the_large_cell": 0.71}, "below_conduction_band_in_HSE06_eV": 2.03}, {"transition": "(+1/0)", "above_valence_band_eV": {"HSE06": 2.86, "r2SCAN": 2.4, "r2SCAN_in_the_large_cell": 2.4}, "below_conduction_band_in_HSE06_eV": 0.28}, {"transition": "(0/-1)", "above_valence_band_eV": {"HSE06": 3.02, "r2SCAN": 2.59, "r2SCAN_in_the_large_cell": 2.54}, "below_conduction_band_in_HSE06_eV": 0.12}], "levels_of_metastable_charges_between": [{"transition": "(+3/+2)", "above_valence_band_eV": {"HSE06": 1.21, "r2SCAN": 0.76, "r2SCAN_in_the_large_cell": 0.75}, "below_conduction_band_in_HSE06_eV": 1.93}, {"transition": "(+2/+1)", "above_valence_band_eV": {"HSE06": 1.01, "r2SCAN": 0.67, "r2SCAN_in_the_large_cell": 0.67}, "below_conduction_band_in_HSE06_eV": 2.13}]}, "Ga_Si": {"stable_charges_in_HSE06": [0, -1], "charge_transition_levels": [{"transition": "(0/-1)", "above_valence_band_eV": {"HSE06": 0.23, "r2SCAN": 0.11}, "below_conduction_band_in_HSE06_eV": 2.91}]}}, "states": [{"method": "HSE06, with r²SCAN's change to the finer mesh in its energy", "charge": 2, "stable_for_fermi_levels_eV": [0.0, 1.6], "net_spin_μB": 0, "structure": "One Ga lies on a 4-fold site of Si, with 3 C at 1.93 Å and 1 F at 2.38 Å. One F lies on a 4-fold site of C, with 2 Si at 1.87 to 2.06 Å and 1 Ga at 2.38 Å. Those two atoms are 2.38 Å apart.", "energy_eV": {"HSE06": -3703.117}, "of_which_Kumagai_Oba_correction_eV": 0.683, "nearest_atoms": ["Ga -1.01 0.54 0.30", "F 1.01 -0.54 -0.30", "Si 2.47 0.48 0.28", "C -2.40 -0.55 -0.48", "C -0.76 2.29 -0.48", "C -0.77 0.40 2.22", "Si 0.77 -2.50 0.30", "Si 0.76 -0.48 -2.82"], "next_state_found": {"method": "HSE06, with r²SCAN's change to the finer mesh in its energy", "higher_by_eV": {"HSE06": 0.05}, "net_spin_μB": 0, "structure": "One F lies on a 4-fold site of C, with 3 Si at 1.86 to 2.32 Å and 1 Ga at 2.37 Å. One Ga lies on a 4-fold site of Si, with 3 C at 1.93 Å and 1 F at 2.37 Å. Those two atoms are 2.37 Å apart."}}, {"method": "HSE06, with r²SCAN's change to the finer mesh in its energy", "charge": 1, "stable_for_fermi_levels_eV": null, "net_spin_μB": 1, "structure": "One Ga lies on a 4-fold site of Si, with 3 C at 1.93 to 1.95 Å and 1 F at 2.37 Å. One F lies 0.54 Å from a 4-fold site of C, with 2 Si at 1.87 to 1.88 Å and 1 Ga at 2.37 Å. Those two atoms are 2.37 Å apart. Its largest moments, in μB, are 0.40 on Si and 0.12 on F.", "energy_eV": {"HSE06": -3701.474}, "of_which_Kumagai_Oba_correction_eV": 0.19}, {"method": "HSE06, with r²SCAN's change to the finer mesh in its energy", "charge": 0, "stable_for_fermi_levels_eV": [1.6, 3.14], "net_spin_μB": 0, "structure": "One Ga lies on a 4-fold site of Si, with 3 C at 1.94 to 1.95 Å and 1 F at 2.08 Å. One F lies 0.81 Å from a 4-fold site of C, with 1 Si at 1.65 Å and 1 Ga at 2.08 Å. Those two atoms are 2.08 Å apart.", "energy_eV": {"HSE06": -3699.923}, "of_which_Kumagai_Oba_correction_eV": 0, "nearest_atoms": ["Ga -0.67 0.39 0.69", "F 0.67 -0.39 -0.69", "Si 1.00 -0.57 -2.29", "C -0.47 2.16 -0.08", "C -2.12 -0.66 -0.08", "C -0.44 0.26 2.62", "Si 1.21 -2.34 0.73", "Si 2.64 0.13 0.73", "C -0.52 -1.52 -2.65", "C 1.06 1.22 -2.65"], "next_state_found": {"method": "HSE06, with r²SCAN's change to the finer mesh in its energy", "higher_by_eV": {"HSE06": 0.16}, "net_spin_μB": 0, "structure": "One F lies 0.81 Å from a 4-fold site of C, with 1 Si at 1.64 Å and 1 Ga at 2.07 Å. One Ga lies 0.32 Å from a 4-fold site of Si, with 3 C at 1.94 Å and 1 F at 2.07 Å. Those two atoms are 2.07 Å apart."}}, {"method": "HSE06, with r²SCAN's change to the finer mesh in its energy", "charge": -1, "stable_for_fermi_levels_eV": null, "net_spin_μB": 1, "structure": "One F lies 0.81 Å from a 4-fold site of C, with 1 Si at 1.69 Å and 1 Ga at 2.12 Å. One Ga lies on a 4-fold site of Si, with 3 C at 1.94 to 1.96 Å and 1 F at 2.12 Å. Those two atoms are 2.12 Å apart. Its largest moments, in μB, are 0.20 on Si.", "energy_eV": {"HSE06": -3696.386}, "of_which_Kumagai_Oba_correction_eV": 0.11}, {"method": "HSE06, with r²SCAN's change to the finer mesh in its energy", "charge": -2, "stable_for_fermi_levels_eV": null, "net_spin_μB": 0, "structure": "One F lies 0.86 Å from a 4-fold site of C, with 1 Si at 1.63 Å. One Ga lies on a 4-fold site of Si, with 3 C at 1.98 to 2.08 Å and 1 F at 2.34 Å. Those two atoms are 2.34 Å apart. Of the host's other atoms, these have drawn together: Si–Si from 3.08 to 2.50 Å, Si–Si from 3.08 to 2.50 Å and Si–Si from 3.08 to 2.51 Å.", "energy_eV": {"HSE06": -3693.039}, "of_which_Kumagai_Oba_correction_eV": 0.521}], "search": {"charges_tried": [-2, -1, 0, 1, 2, 3, 4], "r2SCAN_relaxations_in_the_small_cell": 328, "r2SCAN_relaxations_in_the_main_cell": 41, "HSE06_relaxations": 24}, "host_crystal": {"lattice": "relaxed in r²SCAN", "primitive_cell_Å": ["3.0775 0.0000 0.0000", "-1.5388 2.6652 0.0000", "0.0000 0.0000 10.0765"], "atoms_Å": ["Si 0.0000 0.0000 10.0762", "Si 0.0000 0.0000 5.0380", "Si 0.0000 1.7768 2.5194", "Si 1.5388 0.8884 7.5577", "C 0.0000 0.0000 1.8885", "C 0.0000 0.0000 6.9268", "C 0.0000 1.7768 4.4143", "C 1.5388 0.8884 9.4526"], "static_permittivity_in_r2SCAN_xx_yy_zz": [9.7, 9.7, 10.4], "supercells": {"small": {"atoms": 96, "nearest_image_Å": 10.7}, "main": {"atoms": 160, "nearest_image_Å": 12.3, "matrix": [[0, 4, 0], [2, -1, -1], [-5, -2, 0]], "k_point": [0.188, 0.145, 0.25]}, "large": {"atoms": 320, "nearest_image_Å": 15.9}}}, "run_times": ["search of many r²SCAN relaxations, four at a time, in the small cell, 12 runs (96 atoms): 542 to 973 s each on 16 vCPUs (AMD EPYC).", "r²SCAN relaxation, in the main cell, 43 runs: 21 to 135 s each on 8 vCPUs (AMD EPYC).", "HSE06 band edges, in the primitive cell (8 atoms): 8 s on 32 vCPUs (AMD EPYC).", "r²SCAN band edges, in the primitive cell, 2 runs (8 atoms): 6 to 10 s each on 32 vCPUs (AMD EPYC).", "HSE06 relaxation, in the main cell, 25 runs: 5 to 12 s each on one H100.", "r²SCAN single point, in the main cell on 2×2×2 k-points, 34 runs: 22 to 103 s each on 16 vCPUs (AMD EPYC, Intel Xeon).", "r²SCAN single point, in the main cell, 14 runs: 20 to 51 s each on 8 vCPUs (AMD EPYC, Intel Xeon).", "r²SCAN relaxation, in the large cell: 31 s on 32 vCPUs (AMD EPYC).", "r²SCAN relaxation, in the large cell, 3 runs: 5 to 7 s each on one H100."]}